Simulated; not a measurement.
{"material": "amorphous SiO₂/largely crystalline HfO₂ with an oxide layer of 75% Be and 25% Ge", "family": "dipole layers between amorphous silica and largely crystalline hafnia", "design": {"dopant": "Be", "codopant": "Ge", "share": 25}, "added_cations_1e14_per_cm2": {"Be": 5.44, "Ge": 1.81}, "method": "Learned potentials made this structure. NEP89 quenched the two films, and PET-MAD relaxed them, and then, with every mass set to 25 u, melted the middle of the stack at 5000 K, held it at 3200 K for 4.5 ps, cooled it to 1400 K in 9 ps and then to 100 K, and relaxed it. r²SCAN at 500 eV (PAW, Γ point, dipole correction) then relaxed it for up to 12 steps, towards 0.12 eV/Å. Atoms tagged 0 stayed where the potentials put them, and those tagged 2 moved as one body. The undoped stacks' and crystalline oxides' values were calculated beforehand in the DFT code, with the same PAW files. A threshold shift is the vacuum step of a blank, which is the same stack with a layer of HfO₂, less this stack's.", "check_against_measurements": "This method missed its check: for six elements, differences between mean shifts were 0.32 V off, where 0.25 was allowed and predicting no change gives 0.44. That supports a large change's direction, and not its size. The other quantities are unchecked. No measured shift was compared for Be. No measured shift was compared for Ge.", "limits": "There is no silicon channel, gate metal or fixed charge, and the layer was put at the interface by hand. The potentials have no explicit long-range electrostatics. PET-MAD's energies favour large dipoles more than r²SCAN's do, so it probably exaggerates differences between layers. The slab's free faces can set its gap. The melt's height is fixed by an assumed volume for each oxide, which the added thickness mostly repeats.", "note": "This is one small glass. Its step scatters from glass to glass by 0.6 to 1.2 V, depending on the layer, so only the mean of many is a prediction. A state's shares are as the DFT code divides it among the atoms, and another division would give other shares.", "zero_of_the_shifts": "The blank only adds HfO₂ to HfO₂, which should shift nothing, yet its vacuum step lies 0.26 ± 0.05 V from that of the stack with no layer, for an unknown cause. So the zero of these shifts is unsure by about that much, and those from the blank were mostly more negative than the measured ones.", "threshold_shift_of_all_cells_V": {"mean": 0.095, "standard_error": 0.079, "cells": 124, "mean_from_the_stack_with_no_layer": 0.355}, "r2SCAN": {"vacuum_step_hafnia_less_silica_eV": -3.189, "slab_gap_eV": 2.3, "highest_filled_state_shares": {"O": 0.94, "Si": 0.02, "Hf": 0.0, "Be": 0.04, "Ge": 0.0}, "lowest_empty_state_shares": {"O": 0.46, "Si": 0.0, "Hf": 0.52, "Be": 0.0, "Ge": 0.01}, "threshold_shift_V": 1.82, "largest_force_left_eV_per_angstrom": 0.671, "dopants": {"Be": {"effective_coordination_number": 2.67, "oxygen_bond_angstrom": 1.525, "share_of_its_oxygens_on_Si": 0.67, "share_of_its_oxygens_on_Hf": 0.33}, "Ge": {"effective_coordination_number": 3.94, "oxygen_bond_angstrom": 1.748, "share_of_its_oxygens_on_Si": 0.38, "share_of_its_oxygens_on_Hf": 0.62}}, "Si_O_Si_bridges": 38, "oxygens_on_one_Si": 20, "O_O_bonds": 0}, "structure_from_the_learned_potentials": {"cell_angstrom": [10.5, 10.5, 28.0], "elements": "O O Si O O O O Si Si O O Si O O O Si O O Si Si Si O O Si O O O Si O O Si Si O O O O O Si Si O O O Si Si O O Si O O Si O O O O O O O O O Si O Si Si O O O O Si Si O O Si Hf O O O Hf Hf O O O Hf O Hf O Hf Hf O O Hf Hf O O O O Hf O O O O Hf Hf O Hf Hf O O O O O O O O O Hf Hf Hf Hf O O O O O Hf O O Hf O O O O Hf O O O Hf Hf O O O Hf O O O O Be O O Ge O Ge Be Be O O Be O Be O Be O O", "tags": "100010111010110001101101111100110011101101010001000101011110010100001000112212121111212222222122211212122112112211121222122111111112122211221221111111111111111111", "positions_angstrom": [[3.804, 7.515, 10.926], [0.514, 7.755, 8.084], [7.578, 5.099, 6.123], [5.448, 2.96, 7.477], [0.741, 2.647, 13.098], [6.96, 9.418, 5.906], [9.804, 4.703, 11.938], [9.919, 3.121, 12.253], [2.663, 0.516, 9.542], [1.35, 4.02, 5.538], [1.009, 10.335, 13.132], [0.034, 3.964, 6.523], [1.333, 1.498, 9.518], [7.317, 10.035, 13.486], [3.249, 5.728, 5.769], [6.077, 6.374, 8.376], [7.47, 6.648, 5.549], [9.668, 5.975, 9.64], [10.366, 1.019, 10.019], [3.808, 7.034, 6.533], [3.853, 5.185, 13.115], [7.466, 4.438, 10.802], [5.039, 7.69, 5.704], [8.681, 10.383, 16.116], [8.213, 6.883, 11.609], [5.014, 9.716, 10.039], [4.337, 6.315, 14.242], [5.837, 4.743, 10.673], [6.71, 7.757, 7.81], [0.316, 5.029, 7.714], [6.485, 10.327, 9.81], [1.294, 9.691, 11.704], [4.504, 6.445, 7.907], [2.979, 3.756, 7.61], [8.606, 2.706, 13.211], [2.635, 10.437, 11.076], [9.724, 2.179, 10.962], [4.164, 3.02, 8.434], [8.759, 5.565, 10.93], [9.314, 0.243, 17.561], [4.05, 3.232, 5.286], [1.794, 6.182, 9.776], [5.555, 2.891, 5.871], [0.485, 8.434, 15.466], [9.461, 0.794, 8.717], [3.743, 1.508, 8.842], [9.966, 0.881, 7.187], [7.577, 9.22, 10.226], [0.534, 10.145, 6.875], [2.902, 4.169, 6.018], [2.411, 9.718, 8.614], [5.994, 6.213, 9.958], [6.595, 4.036, 5.358], [5.984, 8.313, 12.158], [0.008, 2.388, 6.911], [7.233, 7.503, 14.403], [5.123, 4.837, 12.145], [2.549, 5.704, 12.299], [1.379, 8.071, 11.669], [0.559, 6.25, 8.725], [9.084, 4.483, 5.957], [6.43, 8.666, 13.672], [1.488, 8.949, 7.528], [4.821, 3.828, 9.751], [8.576, 0.774, 6.377], [6.12, 1.372, 5.696], [6.996, 5.216, 7.658], [7.029, 0.372, 6.632], [2.389, 6.897, 11.141], [2.605, 8.134, 6.642], [6.599, 0.377, 8.256], [6.583, 7.89, 6.185], [1.666, 3.273, 15.14], [0.221, 8.701, 19.084], [6.554, 5.524, 22.706], [1.635, 0.276, 20.9], [8.674, 3.228, 15.296], [2.746, 9.023, 21.182], [5.732, 3.22, 17.624], [9.412, 3.774, 20.702], [5.707, 2.01, 13.985], [4.096, 4.023, 18.577], [9.634, 9.367, 15.329], [10.472, 3.896, 18.501], [4.112, 2.026, 22.67], [1.813, 7.312, 18.382], [0.159, 0.272, 22.287], [4.165, 0.276, 20.706], [9.36, 2.025, 22.661], [2.749, 2.025, 21.191], [7.996, 5.523, 21.178], [9.359, 5.528, 22.657], [6.555, 9.019, 22.706], [0.336, 2.137, 19.25], [1.303, 2.024, 22.714], [5.41, 0.27, 22.291], [4.162, 3.773, 20.707], [0.29, 5.899, 18.811], [1.726, 9.434, 15.577], [6.881, 3.771, 20.899], [7.084, 4.84, 17.509], [5.409, 7.271, 22.284], [3.128, 7.221, 16.872], [5.41, 3.772, 22.292], [7.998, 2.023, 21.184], [5.568, 5.507, 18.868], [8.147, 5.594, 19.106], [1.632, 3.774, 20.901], [3.417, 3.909, 14.062], [2.854, 8.993, 19.136], [9.409, 7.272, 20.695], [6.882, 0.272, 20.897], [8.816, 3.618, 17.354], [0.348, 7.603, 16.916], [4.899, 2.778, 15.6], [0.157, 3.773, 22.29], [5.809, 7.504, 18.909], [2.746, 5.525, 21.184], [1.302, 5.526, 22.708], [9.414, 0.277, 20.699], [8.299, 6.48, 16.761], [4.16, 7.271, 20.7], [6.554, 2.02, 22.71], [3.672, 0.257, 18.398], [4.016, 4.623, 16.51], [8.26, 1.293, 15.447], [0.23, 0.213, 18.852], [2.838, 5.562, 19.081], [5.046, 9.099, 17.866], [5.885, 6.753, 16.695], [1.86, 0.397, 17.621], [0.157, 7.273, 22.282], [7.604, 8.424, 18.976], [1.629, 7.274, 20.89], [4.112, 9.021, 22.657], [7.996, 9.022, 21.176], [7.087, 1.319, 12.784], [3.356, 2.138, 19.046], [6.88, 7.273, 20.889], [1.304, 9.02, 22.706], [9.294, 7.262, 18.418], [9.361, 9.024, 22.652], [4.11, 5.526, 22.662], [7.343, 9.488, 16.42], [4.993, 0.816, 16.77], [7.275, 7.13, 15.822], [10.242, 4.486, 14.81], [6.953, 4.112, 15.514], [5.642, 9.764, 16.293], [0.014, 10.109, 10.776], [4.254, 6.3, 15.97], [4.83, 8.582, 11.028], [0.75, 1.15, 13.712], [1.245, 3.799, 17.011], [0.704, 1.472, 15.25], [7.396, 8.099, 11.216], [3.092, 2.02, 15.766], [1.66, 0.403, 16.009], [0.437, 7.228, 14.395], [10.379, 5.905, 14.335], [6.65, 1.097, 10.915], [5.178, 9.127, 14.745]]}, "structure_after_r2SCAN": {"cell_angstrom": [10.5, 10.5, 28.0], "elements": "O O Si O O O O Si Si O O Si O O O Si O O Si Si Si O O Si O O O Si O O Si Si O O O O O Si Si O O O Si Si O O Si O O Si O O O O O O O O O Si O Si Si O O O O Si Si O O Si Hf O O O Hf Hf O O O Hf O Hf O Hf Hf O O Hf Hf O O O O Hf O O O O Hf Hf O Hf Hf O O O O O O O O O Hf Hf Hf Hf O O O O O Hf O O Hf O O O O Hf O O O Hf Hf O O O Hf O O O O Be O O Ge O Ge Be Be O O Be O Be O Be O O", "tags": "100010111010110001101101111100110011101101010001000101011110010100001000112212121111212222222122211212122112112211121222122111111112122211221221111111111111111111", "positions_angstrom": [[3.821, 7.465, 10.934], [0.514, 7.755, 8.084], [7.578, 5.099, 6.123], [5.448, 2.96, 7.477], [0.779, 2.623, 12.983], [6.96, 9.418, 5.906], [9.85, 4.785, 12.042], [9.957, 3.132, 12.199], [2.672, 0.514, 9.531], [1.35, 4.02, 5.538], [1.002, 10.299, 13.068], [0.034, 3.964, 6.523], [1.354, 1.507, 9.506], [7.319, 9.985, 13.418], [3.249, 5.728, 5.769], [6.077, 6.374, 8.376], [7.47, 6.648, 5.549], [9.698, 5.956, 9.661], [10.384, 1.052, 9.988], [3.808, 7.034, 6.533], [3.868, 5.188, 13.052], [7.513, 4.455, 10.825], [5.039, 7.69, 5.704], [8.818, 10.352, 15.947], [8.284, 6.911, 11.631], [5.027, 9.681, 10.024], [4.305, 6.403, 14.089], [5.875, 4.739, 10.657], [6.71, 7.757, 7.81], [0.316, 5.029, 7.714], [6.496, 10.285, 9.776], [1.288, 9.661, 11.647], [4.504, 6.445, 7.907], [2.979, 3.756, 7.61], [8.589, 2.756, 13.063], [2.639, 10.416, 11.056], [9.752, 2.279, 10.858], [4.164, 3.02, 8.434], [8.783, 5.587, 10.94], [9.388, 0.262, 17.403], [4.05, 3.232, 5.286], [1.812, 6.149, 9.741], [5.555, 2.891, 5.871], [0.492, 8.156, 15.239], [9.461, 0.794, 8.717], [3.743, 1.508, 8.842], [9.966, 0.881, 7.187], [7.615, 9.2, 10.174], [0.534, 10.145, 6.875], [2.902, 4.169, 6.018], [2.411, 9.718, 8.614], [6.034, 6.213, 9.96], [6.595, 4.036, 5.358], [6.028, 8.244, 12.06], [0.008, 2.388, 6.911], [7.3, 7.435, 14.267], [5.149, 4.81, 12.126], [2.537, 5.642, 12.242], [1.367, 8.04, 11.583], [0.559, 6.25, 8.725], [9.084, 4.483, 5.957], [6.474, 8.592, 13.567], [1.488, 8.949, 7.528], [4.855, 3.822, 9.748], [8.576, 0.774, 6.377], [6.12, 1.372, 5.696], [6.996, 5.216, 7.658], [7.029, 0.372, 6.632], [2.396, 6.866, 11.097], [2.605, 8.134, 6.642], [6.599, 0.377, 8.256], [6.583, 7.89, 6.185], [1.789, 3.295, 15.198], [0.307, 8.668, 18.796], [6.659, 5.494, 22.508], [1.74, 0.246, 20.702], [8.712, 3.244, 15.139], [2.851, 8.993, 20.984], [5.855, 3.141, 17.539], [9.517, 3.744, 20.504], [5.74, 1.954, 13.867], [4.109, 3.94, 18.285], [9.746, 9.238, 15.289], [10.374, 3.922, 18.391], [4.217, 1.996, 22.473], [1.906, 7.272, 18.208], [0.264, 0.242, 22.09], [4.27, 0.246, 20.508], [9.465, 1.995, 22.464], [2.854, 1.996, 20.993], [8.101, 5.493, 20.98], [9.464, 5.498, 22.46], [6.66, 8.989, 22.509], [0.411, 2.126, 19.006], [1.408, 1.994, 22.516], [5.516, 0.24, 22.093], [4.267, 3.743, 20.509], [0.392, 5.886, 18.744], [1.797, 9.073, 15.296], [6.986, 3.741, 20.702], [7.111, 4.827, 17.369], [5.514, 7.241, 22.087], [3.335, 7.32, 16.816], [5.515, 3.742, 22.094], [8.103, 1.993, 20.986], [5.674, 5.524, 18.711], [8.337, 5.45, 18.918], [1.737, 3.744, 20.703], [3.494, 3.898, 14.049], [2.941, 8.996, 18.95], [9.514, 7.242, 20.497], [6.987, 0.242, 20.699], [8.792, 3.528, 17.184], [0.464, 7.348, 16.701], [5.102, 2.913, 15.482], [0.262, 3.744, 22.092], [5.838, 7.524, 18.716], [2.851, 5.495, 20.987], [1.407, 5.496, 22.51], [9.519, 0.247, 20.502], [8.402, 6.383, 16.592], [4.265, 7.241, 20.503], [6.66, 1.99, 22.513], [3.733, 0.275, 18.153], [4.478, 4.856, 16.373], [8.597, 1.26, 15.185], [0.35, 0.21, 18.614], [2.948, 5.529, 18.883], [5.189, 9.241, 17.746], [6.041, 6.989, 16.579], [1.944, 0.242, 17.312], [0.262, 7.243, 22.084], [7.694, 8.349, 18.763], [1.734, 7.244, 20.692], [4.217, 8.991, 22.459], [8.101, 8.992, 20.979], [7.145, 1.28, 12.703], [3.376, 2.068, 18.94], [6.985, 7.243, 20.691], [1.409, 8.99, 22.509], [9.395, 7.192, 18.216], [9.466, 8.994, 22.454], [4.215, 5.496, 22.464], [7.421, 9.58, 16.234], [4.922, 0.82, 16.415], [7.425, 7.125, 15.692], [10.29, 4.384, 14.658], [6.936, 4.087, 15.353], [5.727, 9.796, 16.113], [0.017, 10.141, 10.737], [4.456, 6.51, 15.81], [4.86, 8.514, 10.961], [0.965, 1.162, 13.539], [1.137, 3.979, 16.914], [1.325, 1.358, 15.068], [7.429, 8.056, 11.119], [3.299, 2.732, 16.431], [1.73, 0.007, 15.752], [0.254, 7.04, 14.117], [10.373, 5.662, 13.782], [6.667, 1.061, 10.871], [5.213, 8.993, 14.653]]}, "run_times": ["melt and quench of 2 cells with the learned potential PET-MAD, 64 runs (162 atoms): 2,275 to 5,627 s each on 4 vCPUs (AMD EPYC, Intel Xeon).", "r²SCAN relaxation, 128 runs (162 atoms): 109 to 960 s each on 16 vCPUs (AMD EPYC, Intel Xeon).", "HSE06 single point, 4 runs (162 atoms): 334 to 816 s each on 16 vCPUs (AMD EPYC, Intel Xeon)."]}